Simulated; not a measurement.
{"formula": "K2BaCaCl6", "space_group": "P2_1/c", "property": "orbital make-up of the electronic states", "method": {"name": "r²SCAN+rVV10, with Löwdin's projections of the states", "program": "our DFT code", "known_error": "In our tests on 61 crystals, our DFT code and VASP agreed within 0.05 eV on a centre and 1 point on a share nine times in ten, but another choice of orbitals often changes a share by 10 to 60% of itself, and typically moves a centre by 0.1 eV, or by 0.3 for an early metal's d and 0.7 for a metal's p."}, "notes": ["Our DFT code projects the states on free atoms' orbitals, made orthogonal by Löwdin's method, and our own script averages over energy, so counts and shares are approximate.", "A shell's centre is the mean energy of the middle 80% of its filled states, over all its element's atoms, and its marks are the means around their 10% and 90% points. Its count includes its share of the bonds, so a formally empty shell has one too.", "Energies are from the valence-band top, and states are counted down to −17 eV. A shell may have gaps between its marks, so its centre is a mean and needn't be a level. Weight in a distant band can pull a mark far out, and the centre too.", "The shares of the highest filled and the lowest empty state are means over any states that are degenerate with them. Those within 0.3 eV can differ, since a flatter band nearby can outweigh that state.", "The empty d shells of Ba and Ca are projected on for the shares, and not for the counts.", "The d shells of Ba and Ca are wide enough to take in part of the neighbours' states, so their weight in the filled states can be too high.", "These states are calculated without spin–orbit coupling, which would split Ba 5p.", "The remaining notes are on the crystal's structure and ground state.", "The gap of a halide in r²SCAN+rVV10 is typically 25 to 35% too narrow, by our tests."], "caution": "Some of these results are doubtful; see the notes after them.", "structure": {"cell": {"a": 7.336, "b": 7.903, "c": 12.882, "beta": 124}, "sites": [["K", "4e", 0.2828, 0.0821, 0.7517], ["Ba", "2a", 0, 0, 0], ["Ca", "2d", 0.5, 0, 0.5], ["Cl", "4e", 0.1301, 0.0554, 0.2664], ["Cl", "4e", 0.2674, 0.6799, 0.0671], ["Cl", "4e", 0.4037, 0.2064, 0.0727]], "relaxed_in": "r²SCAN+rVV10", "starting_structure": "a calculated one from the Alexandria database"}, "values": {"filled_shells": {"K 3p": {"electrons_per_atom": 6.0, "centre_eV": -10.98, "lower_mark_eV": -11.0, "upper_mark_eV": -10.9}, "Ba 5p": {"electrons_per_atom": 6.0, "centre_eV": -10.1, "lower_mark_eV": -10.8, "upper_mark_eV": -9.9}, "Cl 3p": {"electrons_per_atom": 5.8, "centre_eV": -0.73, "lower_mark_eV": -1.4, "upper_mark_eV": -0.2}}, "shares_within_0.3_eV_of_the_valence_band_top_percent": {"Cl 3p": 98, "Ba 5d": 1, "the rest": 1}, "shares_within_0.3_eV_of_the_conduction_band_bottom_percent": {"Ba 5d": 2, "Cl 3p": 2, "Ca 3d": 1, "the rest": 95}, "shares_of_the_highest_filled_state_percent": {"Cl 3p": 98, "the rest": 2}, "shares_of_the_lowest_empty_state_percent": {"Ba 5d": 1, "the rest": 99}}, "ground_state": {"method": "r²SCAN+rVV10", "program": "our DFT code", "energy_above_hull_meV_per_atom": 53, "magnetic_order": "none"}, "notes_on_the_results": {"notes": ["The highest energy at which K 3p holds most of the states is −10.86 eV, and the next band begins 0.70 eV above that. The highest energy at which Ba 5p holds most of the states is −10.06 eV, and the next band begins 8.20 eV above that.", "The rest of the states lies in shells that aren't named, such as most elements' outer s, or in no orbital, as between the atoms. At the conduction-band bottom it is so large that the named shells are a poor description. Most metals' empty p shells aren't projected on, so their neighbours' counts and shares take in part of that weight."]}, "run_times": {"this_property": ["Our DFT code, r²SCAN+rVV10 single point with density of states, 2 runs (20 atoms, 48 k-points, 336-point k-mesh for the density of states): 93 s to 2.1 min each on 16 vCPUs (Intel Xeon).", "Of these, the runs added for the analysis of the shells (methods run: r²SCAN+rVV10) used 25 vCPU-minutes.", "Of these, the runs added for the analysis of the band edges (methods run: r²SCAN+rVV10) used 34 vCPU-minutes.", "A calculation may also rest on runs that weren't added for it."]}}